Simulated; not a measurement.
{"formula": "CaTaF7", "space_group": "P2_1/m", "property": "orbital make-up of the electronic states", "method": {"name": "r²SCAN, with Löwdin's projections of the states", "program": "our DFT code", "known_error": "In our tests on 61 crystals, our DFT code and VASP agreed within 0.05 eV on a centre and 1 point on a share nine times in ten, but another choice of orbitals often changes a share by 10 to 60% of itself, and typically moves a centre by 0.1 eV, or by 0.3 for an early metal's d and 0.7 for a metal's p."}, "notes": ["Our DFT code projects the states on free atoms' orbitals, made orthogonal by Löwdin's method, and our own script averages over energy, so counts and shares are approximate.", "A shell's centre is the mean energy of the middle 80% of its filled states, over all its element's atoms, and its marks are the means around their 10% and 90% points. Its count includes its share of the bonds, so a formally empty shell has one too.", "What a shell has below the lowest energy that is counted, as in the 2s bands of N, O and F, is left out, so its count can be short.", "Energies are from the valence-band top, and states are counted down to −12 eV. A shell may have gaps between its marks, so its centre is a mean and needn't be a level. Weight in a distant band can pull a mark far out, and the centre too.", "The shares of the highest filled and the lowest empty state are means over any states that are degenerate with them. Those within 0.3 eV can differ, since a flatter band nearby can outweigh that state.", "The rest of the states lies in shells that aren't named, such as most elements' outer s, or in no orbital, as between the atoms. Most metals' empty p shells aren't projected on, so their neighbours' counts and shares take in part of that weight.", "The empty d shell of Ca is projected on for the shares, and not for the counts.", "The d shell of Ca is wide enough to take in part of the neighbours' states, so its weight in the filled states can be too high.", "These states are calculated without spin–orbit coupling, which would split Ta 5d.", "The remaining notes are on the crystal's structure and ground state.", "The gap of a halide in r²SCAN is typically 25 to 35% too narrow, by our tests."], "caution": "The crystal's structure or ground state is in some doubt; see the notes after the results.", "values": {"filled_shells": {"Ta 5d": {"electrons_per_atom": 2.0, "centre_eV": -3.78, "lower_mark_eV": -4.2, "upper_mark_eV": -2.8}, "F 2p": {"electrons_per_atom": 5.6, "centre_eV": -1.98, "lower_mark_eV": -4.0, "upper_mark_eV": -0.5}}, "shares_within_0.3_eV_of_the_valence_band_top_percent": {"F 2p": 99}, "shares_within_0.3_eV_of_the_conduction_band_bottom_percent": {"Ta 5d": 74, "F 2p": 20, "Ca 3d": 2, "the rest": 5}, "shares_of_the_highest_filled_state_percent": {"F 2p": 100}, "shares_of_the_lowest_empty_state_percent": {"Ta 5d": 75, "F 2p": 18, "Ca 3d": 3, "the rest": 4}}, "structure": {"cell": {"a": 4.758, "b": 7.04, "c": 6.505, "beta": 94.57}, "sites": [["Ca", "2e", 0.028, 0.25, 0.3208], ["Ta", "2e", 0.4762, 0.25, 0.7805], ["F", "2e", 0.1734, 0.25, 0.9576], ["F", "2e", 0.6041, 0.25, 0.4982], ["F", "2e", 0.6684, 0.25, 0.0602], ["F", "4f", 0.1942, 0.0753, 0.6316], ["F", "4f", 0.3125, 0.5184, 0.2159]], "relaxed_in": "r²SCAN", "starting_structure": "a guess, made by putting other elements into another crystal's structure, and relaxing or resizing it with learned potentials"}, "ground_state": {"method": "r²SCAN", "program": "our DFT code", "energy_above_hull_meV_per_atom": 14, "magnetic_order": "none"}, "notes_on_the_results": {"notes": ["The remaining notes are on the crystal's structure and ground state.", "The crystal lies 14 meV per atom above another structure of this formula, one from the Materials Project in space group P2_1/c."]}, "run_times": {"this_property": ["Our DFT code, r²SCAN single point with density of states, 2 runs (18 atoms, 96 k-points, 864-point k-mesh for the density of states): 30 to 38 s each on 16 vCPUs (AMD EPYC).", "Of these, the runs added for the analysis of the shells (methods run: r²SCAN) used 8.0 vCPU-minutes.", "Of these, the runs added for the analysis of the band edges (methods run: r²SCAN) used 10 vCPU-minutes.", "A calculation may also rest on runs that weren't added for it."]}}